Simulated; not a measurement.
{"formula": "La3Pd2Si3", "space_group": "Cmcm", "property": "Bader charges", "method": {"name": "r²SCAN, with Bader's analysis of the density", "program": "our DFT code", "known_error": "In our tests on over 100 crystals, our DFT code's and VASP's mean charges of an element differed by 0.01 e in the median, and by about 0.3 e at most, in perchlorates, where our DFT code's match a calculation with all the electrons."}, "notes": ["Sites are numbered by element in the order of the structure's list, and are given only where an element's atoms differ by 0.05 e or more.", "A Bader charge is not an oxidation state: in a salt it's usually smaller, and in an alloy it also counts how the atoms share the space.", "Our own script averages the atoms' charges, and gives any maximum of the density on a bond between two like atoms of a non-metal or metalloid to those atoms.", "Electrons between the atoms, as in an electride, count as an atom's unless the density has a maximum there."], "values": {"mean_charges_e": {"La": 1.54, "Pd": -1.04, "Si": -0.84}, "charges_of_unlike_sites_e": {"La1": 1.48, "La2": 1.57, "Si1": -1.19, "Si2": -0.67}, "mean_basin_volumes_Å3": {"La": 22.7, "Pd": 23.3, "Si": 24.3}}, "structure": {"cell": {"a": 4.315, "b": 11.105, "c": 15.661}, "sites": [["La", "4c", 0, 0.0793, 0.25], ["La", "8f", 0, 0.3587, 0.0944], ["Pd", "8f", 0, 0.3527, 0.6173], ["Si", "4c", 0, 0.7879, 0.25], ["Si", "8f", 0, 0.0787, 0.0507]], "relaxed_in": "r²SCAN", "starting_structure": "a calculated one from the Alexandria database"}, "ground_state": {"method": "r²SCAN", "program": "our DFT code", "energy_above_hull_meV_per_atom": 8, "magnetic_order": "none"}, "run_times": {"this_property": ["Our DFT code, r²SCAN single point with Bader charges (16 atoms, 288 k-points): 24 s on 16 vCPUs (AMD EPYC)."]}}